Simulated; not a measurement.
{"case": "O in place of As or P at the interface of In₀.₅Ga₀.₅P on GaAs(001)", "method": "The results below are calculated by density functional theory, and not measured. Each follows the name of its functional. The learned potential PET-MAD relaxed 72 starting structures. From its lowest and displacements of the best, r²SCAN in our DFT code (PAW, 500 eV, Gaussian smearing of 0.1 eV) relaxed 24 to 0.02 eV/Å on a shifted 3×3 k-mesh, and gave the listed sites' values on 7×7. The cell keeps the clean superlattice's size. HSE06, also in our DFT code, ran on the whole cell at r²SCAN's structures. Its value is its difference from r²SCAN on 2×2, added to r²SCAN's. Taking that on 2×2 with another shift instead moves the energies and shifts that are given by up to 0.01 eV. Band edges are the bulk crystal's in the same functional, placed in the cell by the potential at its atoms. For the lower density, only each region's lowest site, and any undistorted rival of a distorted one, were relaxed again by r²SCAN in a wider cell, with spin where they had it and values on 4×4. The meshes leave a change of under about 0.03 eV between the densities unresolved. A site has spin only where a moment is given. Nothing has spin–orbit coupling.", "check_against_measurements": "Eight partition energies, of B, P and As between Si or Ge and SiGe and of Be and Zn at junctions on GaAs and InP, were compared with values worked out from measured concentrations, after scaling to the measured alloy where that differed. r²SCAN had the preferred side right in all eight and missed them by 0.05 eV (root mean square), and HSE06 by 0.07 eV, against 0.12 eV for guessing no preference. Arsenic was tested only against Ge, and the values on Si are means over two ordered alloys, of which that with 25% Ge gave P no preference. No measurement tested the segregation energies to the interface itself, the shifts, the offsets, any interstitial, any other dopant or host, or any other sort of junction.", "numerical_checks": "In 13 cases at such junctions, r²SCAN single points in VASP came within 0.02 eV of our DFT code's for one segregation energy each and any shift, and a finer k-mesh moved those by up to 0.02 eV. A longer search found no lower site for that energy. In eight more, with Li, Na, Cu, Br, Tl, Pb, Sc and Cd, r²SCAN in VASP came within 0.03 eV.", "limits": "This is one ordered interface at 0 K, with one dopant atom in each cell. It has no steps, dislocations, vacancies, clusters or second phases, which can dominate a real sample, and nothing tests whether so much of the dopant would dissolve.", "interface": "Calculated figures here are r²SCAN's, unless another method is named. The cell is a coherent (001) superlattice of 30 Å of GaAs and 27 Å of In₀.₅Ga₀.₅P, in the zinc-blende structure, at r²SCAN's lattice constant of GaAs (a = 5.667 Å). The In₀.₅Ga₀.₅P is compressed by 0.2% in the plane. The In₀.₅Ga₀.₅P is an ordered stand-in for the random alloy, in which every P has two In and two Ga neighbours. Its cations have the CuAu order, along an axis in the interface's plane. At both interfaces the GaAs ends in As, which bonds to In and Ga. The atoms and the period were relaxed in r²SCAN from the ideal lattice's sites. No intermixed or stepped interface was tried, and there are no dislocations.", "definitions": "The segregation energy is that of the cell with O on the lowest site found at the interface, less that with it on the lowest found in one side's interior, both in place of As or P. It is negative where the dopant prefers the interface, which reaches from about 3.8 Å under the boundary to 2.9 Å over it. The boundary is the height at which GaAs, below, meets In₀.₅Ga₀.₅P. The energies in sites count from that lowest site at the interface. Every cell is neutral and has one dopant, so in an interior too the dopants form a sheet. Its carriers can pass to the other side, 1 to 2 nm away, so that reference isn't a bulk crystal's at a set Fermi level. The shift is the rise that the dopant gives to the bands of In₀.₅Ga₀.₅P against those of GaAs, from the electrostatic potential at each side's deep atoms, followed along its slope to the boundary. Only one of the cell's two interfaces is doped. An offset is the edge of In₀.₅Ga₀.₅P less that of GaAs. Sites that replace different atoms are compared at the chemical potentials that the crystals GaAs, GaP and InP set. It wasn't tried in place of Ga or In or as an interstitial, where it may lie lower.", "dopant_density_in_1e14_per_cm2": 1.56, "segregation_energy_eV": {"from the interior of GaAs": {"r2SCAN": -0.57, "HSE06": -0.5}, "from the interior of In₀.₅Ga₀.₅P": {"r2SCAN": -0.01, "HSE06": -0.02}}, "band_offset_shift_eV": {"r2SCAN": null, "HSE06": null}, "lowest_site_at_the_interface": {"relaxed_in": "r2SCAN", "place": "the second atomic layer of In₀.₅Ga₀.₅P", "sort": "in place of P", "height_over_the_boundary_A": 2.2, "neighbours": "2 Ga at 2.06 Å and 2 In at 2.38 to 2.40 Å", "replaces_atom": 89}, "partition_energy_eV": {"inside In₀.₅Ga₀.₅P less inside GaAs": {"r2SCAN": -0.56, "HSE06": -0.48}}, "band_offsets_eV": {"r2SCAN": {"clean": {"valence": -0.23, "conduction": 0.2}}, "HSE06": {"clean": {"valence": -0.27, "conduction": 0.16}}}, "at_a_lower_density_in_r2SCAN": {"dopant_density_in_1e14_per_cm2": 0.78, "segregation_energy_eV": {"from the interior of GaAs": -0.54, "from the interior of In₀.₅Ga₀.₅P": -0.01}, "band_offset_shift_eV": null, "neighbours_at_the_interface": "2 Ga at 2.06 Å and 2 In at 2.36 to 2.39 Å"}, "sites": [{"relaxed_in": "r2SCAN", "place": "the interior of GaAs", "sort": "in place of As", "height_over_the_boundary_A": -15.1, "neighbours": "3 Ga at 1.99 to 2.04 Å", "replaces_atom": 41, "counts_as_the_interface": false, "energy_eV": {"r2SCAN": 0.57, "HSE06": 0.5}}, {"relaxed_in": "r2SCAN", "place": "the interior of GaAs", "sort": "in place of As", "height_over_the_boundary_A": -14.7, "neighbours": "3 Ga at 1.99 to 2.04 Å", "replaces_atom": 41, "counts_as_the_interface": false, "energy_eV": {"r2SCAN": 0.57}}, {"relaxed_in": "r2SCAN", "place": "the seventh atomic layer of GaAs", "sort": "in place of As", "height_over_the_boundary_A": -9.5, "neighbours": "3 Ga at 1.99 to 2.04 Å", "replaces_atom": 57, "counts_as_the_interface": false, "energy_eV": {"r2SCAN": 0.57}}, {"relaxed_in": "r2SCAN", "place": "the third atomic layer of GaAs", "sort": "in place of As", "height_over_the_boundary_A": -3.8, "neighbours": "3 Ga at 1.98 to 2.04 Å", "replaces_atom": 73, "moved_off_that_site_A": 0.4, "counts_as_the_interface": true, "energy_eV": {"r2SCAN": 0.53}, "band_offset_shift_eV": {"r2SCAN": null}}, {"relaxed_in": "r2SCAN", "place": "the first atomic layer of GaAs", "sort": "in place of As", "height_over_the_boundary_A": -0.5, "neighbours": "2 Ga at 1.96 to 1.97 Å and 1 In at 2.25 Å", "replaces_atom": 81, "moved_off_that_site_A": 0.5, "counts_as_the_interface": true, "energy_eV": {"r2SCAN": 0.23}, "band_offset_shift_eV": {"r2SCAN": null}}, {"relaxed_in": "r2SCAN", "place": "the second atomic layer of In₀.₅Ga₀.₅P", "sort": "in place of P", "height_over_the_boundary_A": 1.9, "neighbours": "1 Ga at 1.94 Å and 2 In at 2.21 to 2.24 Å", "replaces_atom": 89, "moved_off_that_site_A": 0.4, "counts_as_the_interface": true, "energy_eV": {"r2SCAN": 0.09}, "band_offset_shift_eV": {"r2SCAN": null}}, {"relaxed_in": "r2SCAN", "place": "the second atomic layer of In₀.₅Ga₀.₅P", "sort": "in place of P", "height_over_the_boundary_A": 2.2, "neighbours": "2 Ga at 2.06 Å and 2 In at 2.38 to 2.40 Å", "replaces_atom": 89, "counts_as_the_interface": true, "energy_eV": {"r2SCAN": 0.0, "HSE06": 0.0}, "band_offset_shift_eV": {"r2SCAN": null, "HSE06": null}}, {"relaxed_in": "r2SCAN", "place": "the second atomic layer of In₀.₅Ga₀.₅P", "sort": "in place of P", "height_over_the_boundary_A": 2.5, "neighbours": "1 Ga at 1.93 Å and 2 In at 2.19 to 2.23 Å", "replaces_atom": 89, "moved_off_that_site_A": 0.5, "counts_as_the_interface": true, "energy_eV": {"r2SCAN": 0.07, "HSE06": 0.07}, "band_offset_shift_eV": {"r2SCAN": null, "HSE06": null}}, {"relaxed_in": "r2SCAN", "place": "the interior of In₀.₅Ga₀.₅P", "sort": "in place of P", "height_over_the_boundary_A": 13.5, "neighbours": "2 Ga at 2.08 Å and 2 In at 2.37 Å", "replaces_atom": 121, "counts_as_the_interface": false, "energy_eV": {"r2SCAN": 0.01, "HSE06": 0.02}}, {"relaxed_in": "r2SCAN", "place": "the interior of In₀.₅Ga₀.₅P", "sort": "in place of P", "height_over_the_boundary_A": 13.9, "neighbours": "1 Ga at 1.93 Å and 2 In at 2.18 to 2.22 Å", "replaces_atom": 121, "moved_off_that_site_A": 0.5, "counts_as_the_interface": false, "energy_eV": {"r2SCAN": 0.04}}], "change_in_an_electrons_potential_energy": {"about": "In r²SCAN, with the dopant on that lowest site: the median over the other atoms in slices of 4 Å, against the deep atoms of GaAs.", "height_over_the_boundary_A": [-29, -26, -22, -18, -13, -10, -6, -2, 2, 6, 10, 14, 18, 22, 26], "eV": [0.0, 0.0, 0.0, 0.0, 0.0, 0.0, 0.0, -0.02, 0.01, -0.02, -0.01, -0.01, -0.01, -0.01, -0.01]}, "why_null": ["For r²SCAN's shift, HSE06's shift, the lower density's shift and a shift in sites: the doped cell has a partly filled band or bent bands, so that the shift depends on where it's read."], "structures": {"about": "Cartesian positions in Å, both relaxed in r²SCAN. The doped one has the lowest site at the interface, and began from PET-MAD's relaxed structure. Atoms count from 1.", "cell": [[8.0147, 0.0, 0.0], [0.0, 8.0147, 0.0], [0.0, 0.0, 56.9266]], "boundary_z": 29.83, "clean": ["As 4.111 2.027 0.758", "As 0.104 6.034 0.758", "As 3.902 5.989 0.758", "As -0.105 1.981 0.758", "Ga 0.000 0.000 2.186", "Ga 4.007 4.008 2.186", "Ga 4.007 0.001 2.144", "Ga -0.001 4.008 2.144", "As 2.012 0.024 3.584", "As 6.020 4.031 3.584", "As 6.001 -0.023 3.584", "As 1.994 3.984 3.584", "Ga 2.003 2.004 5.021", "Ga 6.010 6.011 5.021", "Ga 2.003 6.011 4.979", "Ga 6.011 2.004 4.979", "As 4.016 2.007 6.417", "As 0.009 6.014 6.417", "As 3.998 6.009 6.417", "As -0.009 2.001 6.417", "Ga 0.000 0.000 7.835", "Ga 4.007 4.008 7.836", "Ga 4.007 0.000 7.831", "Ga -0.001 4.008 7.831", "As 2.004 0.003 9.249", "As 6.011 4.010 9.250", "As 6.010 -0.002 9.250", "As 2.002 4.005 9.250", "Ga 2.003 2.004 10.668", "Ga 6.010 6.011 10.668", "Ga 2.003 6.011 10.664", "Ga 6.011 2.004 10.664", "As 4.008 2.004 12.082", "As 0.001 6.011 12.082", "As 4.006 6.011 12.082", "As -0.001 2.004 12.082", "Ga 0.000 0.000 13.499", "Ga 4.007 4.007 13.499", "Ga 4.007 0.000 13.499", "Ga 0.000 4.007 13.499", "As 2.003 0.000 14.915", "As 6.010 4.007 14.915", "As 6.011 0.000 14.915", "As 2.004 4.007 14.915", "Ga 2.004 2.003 16.332", "Ga 6.011 6.011 16.332", "Ga 2.003 6.011 16.332", "Ga 6.011 2.004 16.332", "As 4.007 2.002 17.748", "As 0.000 6.009 17.748", "As 4.007 6.012 17.748", "As 0.000 2.004 17.748", "Ga 0.000 -0.001 19.162", "Ga 4.007 4.007 19.162", "Ga 4.007 0.000 19.167", "Ga 0.000 4.007 19.167", "As 2.001 -0.002 20.581", "As 6.008 4.006 20.581", "As 6.013 0.000 20.581", "As 2.006 4.008 20.581", "Ga 2.003 2.003 21.995", "Ga 6.011 6.011 21.995", "Ga 2.003 6.010 21.999", "Ga 6.010 2.003 22.000", "As 4.004 1.994 23.413", "As -0.003 6.001 23.413", "As 4.009 6.020 23.413", "As 0.002 2.012 23.414", "Ga -0.001 -0.001 24.809", "Ga 4.007 4.007 24.809", "Ga 4.006 0.000 24.851", "Ga -0.001 4.007 24.851", "As 1.979 -0.009 26.246", "As 5.987 3.998 26.246", "As 6.033 0.009 26.246", "As 2.026 4.016 26.246", "Ga 2.003 2.004 27.644", "Ga 6.010 6.011 27.644", "Ga 2.002 6.011 27.686", "Ga 6.010 2.003 27.686", "As 3.983 1.899 29.072", "As -0.024 5.906 29.072", "As 4.029 6.116 29.072", "As 0.022 2.108 29.071", "In -0.001 0.000 30.570", "In 4.006 4.007 30.571", "Ga 4.006 0.000 30.624", "Ga -0.001 4.007 30.624", "P 2.076 -0.110 32.015", "P 6.084 3.898 32.015", "P 5.936 0.110 32.015", "P 1.929 4.117 32.015", "In 2.003 2.004 33.413", "In 6.010 6.012 33.413", "Ga 2.002 6.011 33.458", "Ga 6.010 2.004 33.458", "P 4.082 1.916 34.856", "P 0.075 5.923 34.856", "P 3.931 6.100 34.856", "P -0.077 2.092 34.856", "In -0.001 0.000 36.274", "In 4.006 4.008 36.274", "Ga 4.006 0.000 36.279", "Ga -0.001 4.008 36.279", "P 2.088 -0.088 37.697", "P 6.095 3.919 37.697", "P 5.925 0.089 37.697", "P 1.918 4.096 37.697", "In 2.003 2.004 39.115", "In 6.010 6.011 39.115", "Ga 2.003 6.011 39.119", "Ga 6.010 2.004 39.119", "P 4.091 1.918 40.537", "P 0.084 5.926 40.537", "P 3.922 6.097 40.537", "P -0.086 2.090 40.537", "In -0.001 0.001 41.958", "In 4.007 4.008 41.958", "Ga 4.007 0.000 41.958", "Ga 0.000 4.008 41.958", "P 2.089 -0.085 43.378", "P 6.097 3.922 43.378", "P 5.924 0.086 43.378", "P 1.917 4.094 43.378", "In 2.003 2.004 44.798", "In 6.010 6.011 44.799", "Ga 2.003 6.012 44.799", "Ga 6.010 2.004 44.798", "P 4.093 1.919 46.219", "P 0.085 5.927 46.219", "P 3.921 6.096 46.219", "P -0.087 2.089 46.219", "In 0.000 0.001 47.642", "In 4.007 4.008 47.642", "Ga 4.007 0.000 47.637", "Ga 0.000 4.008 47.637", "P 2.092 -0.084 49.060", "P 6.099 3.923 49.060", "P 5.922 0.085 49.060", "P 1.915 4.093 49.060", "In 2.003 2.004 50.482", "In 6.010 6.011 50.482", "Ga 2.003 6.012 50.477", "Ga 6.010 2.004 50.477", "P 4.095 1.928 51.900", "P 0.088 5.936 51.900", "P 3.918 6.087 51.900", "P -0.089 2.080 51.900", "In -0.001 0.000 53.343", "In 4.007 4.008 53.343", "Ga 4.007 0.000 53.299", "Ga 0.000 4.008 53.299", "P 2.113 -0.073 54.741", "P 6.120 3.934 54.742", "P 5.901 0.074 54.741", "P 1.894 4.081 54.742", "In 2.003 2.004 56.186", "In 6.010 6.012 56.186", "Ga 2.003 6.011 56.133", "Ga 6.010 2.004 56.133"], "doped": ["As 4.119 2.033 0.746", "As 0.112 6.041 0.746", "As 3.910 5.995 0.745", "As -0.097 1.988 0.746", "Ga 0.008 0.007 2.179", "Ga 4.015 4.014 2.179", "Ga 4.015 0.007 2.137", "Ga 0.008 4.014 2.137", "As 2.021 0.030 3.582", "As 6.028 4.038 3.582", "As 6.010 -0.016 3.582", "As 2.003 3.991 3.582", "Ga 2.013 2.011 5.025", "Ga 6.020 6.018 5.025", "Ga 2.013 6.018 4.983", "Ga 6.020 2.011 4.983", "As 4.026 2.013 6.426", "As 0.018 6.021 6.426", "As 4.007 6.015 6.426", "As 0.000 2.008 6.426", "Ga 0.010 0.007 7.851", "Ga 4.017 4.014 7.850", "Ga 4.017 0.007 7.846", "Ga 0.010 4.014 7.846", "As 2.015 0.010 9.271", "As 6.022 4.017 9.270", "As 6.020 0.004 9.270", "As 2.013 4.012 9.270", "Ga 2.015 2.011 10.695", "Ga 6.022 6.018 10.694", "Ga 2.015 6.018 10.690", "Ga 6.022 2.011 10.690", "As 4.020 2.011 12.115", "As 0.012 6.018 12.114", "As 4.018 6.017 12.115", "As 0.010 2.011 12.115", "Ga 0.012 0.007 13.536", "Ga 4.020 4.014 13.538", "Ga 4.019 0.007 13.536", "Ga 0.011 4.014 13.537", "As 2.015 0.007 14.957", "As 6.023 4.015 14.961", "As 6.023 0.007 14.958", "As 2.016 4.014 14.959", "Ga 2.016 2.010 16.380", "Ga 6.024 6.019 16.382", "Ga 2.016 6.019 16.380", "Ga 6.024 2.009 16.382", "As 4.019 2.007 17.803", "As 0.014 6.019 17.804", "As 4.019 6.020 17.803", "As 0.014 2.010 17.803", "Ga 0.017 0.007 19.227", "Ga 4.020 4.014 19.219", "Ga 4.018 0.007 19.231", "Ga 0.014 4.014 19.224", "As 2.015 0.006 20.658", "As 6.022 4.012 20.640", "As 6.027 0.007 20.646", "As 2.020 4.014 20.645", "Ga 2.019 2.018 22.074", "Ga 6.025 6.014 22.060", "Ga 2.018 6.010 22.077", "Ga 6.024 2.012 22.066", "As 4.026 2.011 23.495", "As 0.005 5.997 23.490", "As 4.030 6.018 23.490", "As 0.010 2.025 23.490", "Ga 0.013 0.004 24.874", "Ga 4.045 4.017 24.914", "Ga 4.022 0.005 24.917", "Ga -0.004 4.010 24.951", "As 1.993 -0.007 26.305", "As 6.007 4.007 26.403", "As 6.048 0.015 26.316", "As 2.040 4.019 26.323", "Ga 2.018 2.001 27.709", "Ga 6.036 6.070 27.775", "Ga 2.015 6.017 27.749", "Ga 6.019 1.956 27.816", "As 3.958 1.823 29.179", "As 0.030 5.975 29.191", "As 4.013 6.140 29.164", "As 0.067 2.070 29.173", "In 0.212 0.020 30.800", "In 4.030 3.985 30.574", "Ga 3.875 -0.053 30.817", "Ga 0.024 4.016 30.645", "O 2.227 -0.232 32.034", "P 6.102 3.894 32.020", "P 5.951 0.104 32.023", "P 1.955 4.125 32.002", "In 1.997 1.845 33.223", "In 6.046 6.011 33.406", "Ga 2.071 6.148 33.277", "Ga 6.017 1.990 33.443", "P 4.038 1.884 34.756", "P 0.161 5.971 34.751", "P 3.927 6.137 34.773", "P -0.033 2.072 34.770", "In 0.013 0.005 36.221", "In 3.963 4.006 36.150", "Ga 4.009 0.008 36.225", "Ga 0.053 4.026 36.163", "P 2.096 -0.082 37.648", "P 6.093 3.921 37.553", "P 5.932 0.093 37.629", "P 1.925 4.104 37.634", "In 2.010 2.014 39.056", "In 6.010 5.992 39.020", "Ga 2.010 6.017 39.062", "Ga 6.016 2.027 39.028", "P 4.106 1.931 40.467", "P 0.078 5.925 40.464", "P 3.935 6.099 40.470", "P -0.088 2.103 40.465", "In -0.004 0.006 41.883", "In 4.014 4.014 41.900", "Ga 4.018 0.008 41.888", "Ga 0.001 4.015 41.896", "P 2.091 -0.079 43.306", "P 6.102 3.928 43.324", "P 5.930 0.093 43.319", "P 1.921 4.099 43.318", "In 2.007 2.007 44.738", "In 6.016 6.019 44.745", "Ga 2.007 6.020 44.739", "Ga 6.016 2.010 44.746", "P 4.095 1.925 46.166", "P 0.092 5.934 46.168", "P 3.924 6.104 46.166", "P -0.080 2.094 46.168", "In 0.005 0.007 47.597", "In 4.011 4.014 47.593", "Ga 4.011 0.007 47.591", "Ga 0.006 4.014 47.589", "P 2.097 -0.078 49.019", "P 6.103 3.929 49.015", "P 5.927 0.091 49.017", "P 1.920 4.099 49.018", "In 2.009 2.011 50.445", "In 6.016 6.017 50.444", "Ga 2.009 6.017 50.440", "Ga 6.016 2.011 50.439", "P 4.101 1.935 51.868", "P 0.093 5.942 51.867", "P 3.925 6.093 51.868", "P -0.083 2.086 51.867", "In 0.006 0.007 53.315", "In 4.014 4.014 53.316", "Ga 4.014 0.007 53.271", "Ga 0.006 4.014 53.271", "P 2.119 -0.067 54.718", "P 6.127 3.941 54.719", "P 5.908 0.080 54.719", "P 1.901 4.087 54.718", "In 2.011 2.010 56.168", "In 6.018 6.018 56.168", "Ga 2.011 6.018 56.114", "Ga 6.018 2.010 56.114"]}, "run_times": ["r²SCAN relaxation in our DFT code, 25 runs (160 atoms): 186 to 967 s each on 16 vCPUs (AMD EPYC, Intel Xeon).", "search of the dopant's sites with the learned potential PET-MAD (160 atoms): 133 s on 16 vCPUs (Intel Xeon).", "r²SCAN single point in our DFT code, 12 runs (2 to 160 atoms): 5 to 95 s each on 16 vCPUs (AMD EPYC).", "r²SCAN single point in our DFT code, 21 runs (160 atoms): 179 to 584 s each on 32 vCPUs (AMD EPYC).", "HSE06 single point in our DFT code, 10 runs (160 atoms): 144 to 244 s each on 32 vCPUs (AMD EPYC).", "HSE06 single point in our DFT code, 2 runs (2 atoms): 9 s each on 16 vCPUs (AMD EPYC).", "r²SCAN relaxation in our DFT code, 4 runs (320 atoms): 185 to 648 s each on 32 vCPUs (AMD EPYC, Intel Xeon).", "r²SCAN single point in our DFT code, 4 runs (320 atoms): 514 to 695 s each on 60 vCPUs (AMD EPYC, Intel Xeon).", "r²SCAN band edges of a bulk crystal in our DFT code, 4 runs (2 to 8 atoms): 2 to 15 s each on 16 vCPUs (AMD EPYC).", "HSE06 band edges of a bulk crystal in our DFT code, 2 runs (2 to 8 atoms): 8 to 30 s each on 16 vCPUs (AMD EPYC)."]}